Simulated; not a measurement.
{"formula": "LiPdO2", "space_group": "P-1", "property": "relaxed structure and formation energy", "method": {"name": "r²SCAN", "program": "dft", "known_error": "On oxides and halides in our tests, it missed measured formation enthalpies by 0.07 eV per atom and volumes by 1% on average. Its competing phases and elements may have used any of our builds. Put on one zero, their energies agreed within 0.13 meV per atom in nine of ten, but about one magnetic run in fifty ended in another state."}, "notes": ["A learned potential took the relaxation's first steps, and DFT finished it. No distortion of lower symmetry was looked for, except any that an order of spins or orbitals brings, so the crystal may be unstable against one.", "The hull is built from a list of measured and predicted phases of these elements, in the same method. Most of those were relaxed by a learned potential and then loosely by DFT, which in a few left the potential's cell as it was.", "In our tests the cohesive energies of 22 transition metals missed by 0.4 eV per atom on average, and a compound carries its elements' errors in proportion.", "A label such as Pd1 counts that element's sites, in the structure's order.", "The formation energy is relative to bcc Li, fcc Pd (ferromagnetic in r²SCAN, unlike the real metal; the moments lower that metal by about 10 meV per Pd atom) and O₂ molecules."], "caution": "Some of these results are doubtful; see the notes after them.", "structure": {"cell": {"a": 3.138, "b": 5.022, "c": 5.532, "alpha": 78.33, "beta": 77.57, "gamma": 90.32}, "sites": [["Li", "2i", 0.1893, 0.4874, 0.2096], ["Pd", "1a", 0, 0, 0], ["Pd", "1f", 0.5, 0, 0.5], ["O", "2i", 0.0494, 0.8201, 0.3544], ["O", "2i", 0.2994, 0.7155, 0.8213]], "relaxed_in": "r²SCAN", "before_relaxation": {"source": "a calculated one from the Alexandria database", "space_group": "P-1", "cell": {"a": 3.216, "b": 5.09, "c": 5.609, "alpha": 78.4, "beta": 77.44, "gamma": 89.91}, "sites": [["Li", "2i", 0.1898, 0.4862, 0.2097], ["Pd", "1a", 0, 0, 0], ["Pd", "1f", 0.5, 0, 0.5], ["O", "2i", 0.0514, 0.8219, 0.3522], ["O", "2i", 0.2967, 0.7152, 0.8215]]}}, "values": {"formation_energy_eV_per_atom": -1.147, "energy_above_hull_meV_per_atom": 94, "cohesive_energy_eV_per_atom": 3.99, "band_gap_eV": 0.27, "gap_is_direct": false, "least_direct_gap_eV": 0.56, "density_g_per_cm3": 5.8, "volume_Å3_per_atom": 10.41, "magnetic_order": "none", "dimensions_of_bonding": 3, "is_polar": false, "nearest_neighbours_Å": {"Li–O": 1.89, "Pd–O": 2.02}, "neighbours": {"Li": "5 O (4 at 1.89 to 2.17 and 1 at 2.54 Å) [distorted LiO₅ trigonal bipyramid]", "Pd1": "4 O at 2.02 Å [PdO₄ square, angles 83 to 97°]", "Pd2": "6 O (2 at 2.02, 2 at 2.04 and 2 at 2.06 Å) [PdO₆ octahedron, angles 80 to 100°]", "O1": "2 Li at 2.01 and 2.54 Å and 3 Pd (1 at 2.02, 1 at 2.04 and 1 at 2.06 Å)", "O2": "3 Li (1 at 1.89, 1 at 1.90 and 1 at 2.17 Å) and 2 Pd at 2.02 Å"}, "shortest_distances_of_other_pairs_Å": {"Li–Li": 2.67, "Li–Pd": 2.73, "Pd–Pd": 2.87}, "lowest_mixture_of_other_formulas": [{"formula": "Li2PdO3", "space_group": "C2/m", "share_of_atoms": 0.6, "formation_energy_eV_per_atom": -1.443, "structure_is_from": "the Materials Project"}, {"formula": "LiPd3O4", "space_group": "P-43n", "share_of_atoms": 0.4, "formation_energy_eV_per_atom": -0.94, "structure_is_by_analogy": true}], "energy_above_that_mixture_meV_per_atom": 94}, "notes_on_the_results": {"notes": ["With a gap as narrow as this crystal's, r²SCAN can put the wrong valley lowest, as it does in Ge.", "Through its 5 O, Li shares edges with 3 Li and 3 Pd, and corners with 2 Li (Li–O–Li 112°) and 6 Pd. Through its 4 O, Pd1 shares edges with 2 Li and 2 Pd, and corners with 6 Li and 2 Pd (Pd–O–Pd 116°). Through its 6 O, Pd2 shares edges with 4 Li and 4 Pd, and corners with 6 Li and 2 Pd (Pd–O–Pd 116°).", "Another structure of this formula, one built by analogy in space group P1, lies 82 meV per atom above the crystal.", "No moments survive from a start with parallel spins.", "The band gap is indirect, from the zone-boundary point k = (0.5, 0, 0.5) to a point near k = (−0.33, 0.4, 0.39). The least direct gap lies at the zone-boundary point k = (0.5, 0, 0). Here k is in the reciprocal axes of the conventional cell.", "In r²SCAN, a gap as narrow as this crystal's is often half the real one, or less."]}, "run_times": {"relaxation_and_ground_state": ["The learned potential PET-MAD, first guess at the structure, which DFT may not use (8 atoms): 15 s on 4 vCPUs (AMD EPYC).", "r²SCAN single point, 4 runs (8 atoms): from 11 s (112 k-points, spin-polarised) to 25 s (480 k-points) on 4 vCPUs (Intel Xeon), summing to 63 s.", "r²SCAN relaxation (8 atoms, 225 k-points, 6 steps): 9 s on 16 vCPUs (Intel Xeon).", "r²SCAN single point with band energies (8 atoms, 270 k-points, bands at 677 k-points): 10 s on 16 vCPUs (Intel Xeon).", "r²SCAN single point with band energies (8 atoms, 270 k-points, bands at 67 k-points): 20 s on 4 vCPUs (Intel Xeon).", "Together these used 12 vCPU-minutes."]}}